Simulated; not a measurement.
{"formula": "TlMnSbI6", "space_group": "P312", "property": "magnetocrystalline anisotropy and orbital moments", "method": {"name": "r²SCAN with spin–orbit coupling, in the projected form, by second variation", "program": "dft", "known_error": "On insulators with first-row d³ or high-spin d⁵ ions in our tests, it missed the measured anisotropy by up to 0.35 meV per magnetic atom. On eight of those in the DFT code, second variation missed by up to 0.13 meV, which was half of that crystal's measured value, and gave the wrong sign for one with a tiny anisotropy. r²SCAN has no unique form for spins that can tilt. On 60 random magnets with small cells, in the DFT code but with older PAW data and coarser k-meshes, the spin–orbit part in its multicollinear form, which we trust less, differed from the projected form's by a median of 21%, and had the other sign for 6. In the projected form, second variation came within 10% of self-consistent runs for 56 of the 58 of those that had both."}, "notes": ["These values belong to the calculated collinear order, which may well not be the real one, and another order would have others.", "In the calculated order, spins are opposed in all of the Mn–Mn pairs at 7.40 Å and in none at 7.60 Å. The real crystal's pattern can be another.", "Spin–orbit coupling is added to the collinear state by second variation. In r²SCAN the spin moments within atomic spheres are Mn ±4.56 μB. This calculation leaves out the U, so its moments and gap differ from the ground state's. Without spin–orbit coupling, and on a rough k-mesh, the gap is about 2.3 eV.", "With so heavy an element, second variation can be a third off a self-consistent result.", "The anisotropy is for 0 K, and includes the dipolar energy. We haven't tested the orbital moments against measurements.", "The remaining notes are on the crystal's structure and ground state.", "In our tests on five chlorides and bromides, the gap in r²SCAN with a U was up to 1.5 eV too narrow.", "With spin–orbit coupling a gap in r²SCAN+U+rVV10 is usually too narrow, so it needn't be nearer the real one than the gap without.", "r²SCAN+U+rVV10 can choose the wrong magnetic order, or give one to a crystal that really has none."], "caution": "Some of these results are doubtful; see the notes after them.", "values": {"anisotropy_constant_MJ_per_m3": -0.04, "anisotropy_energy_meV_per_magnetic_atom": -0.093, "easy_plane_at_right_angles_to": "c", "direction_is_clear_of_the_known_error": false, "orbital_moments_μB": {"spins along c": {"Mn": 0.028}, "spins along [1 −1 0]": {"Mn": 0.029}}}, "structure": {"cell": {"a": 7.602, "c": 7.402}, "sites": [["Tl", "1a", 0, 0, 0], ["Mn", "1d", "1/3", "2/3", 0.5], ["Sb", "1f", "2/3", "1/3", 0.5], ["I", "6l", 0.0112, 0.3716, 0.7328]], "relaxed_in": "r²SCAN+U+rVV10 (U = 1.7 eV on Mn)", "starting_structure": "a calculated one from the Alexandria database"}, "ground_state": {"method": "r²SCAN+U+rVV10", "program": "dft", "energy_above_hull_meV_per_atom": 41, "magnetic_order": "antiferromagnetic"}, "notes_on_the_results": {"notes": ["The spins come out lying in the plane at right angles to c. Along c they cost 0.093 meV per magnetic atom more, so K = −0.040 MJ/m³, to within about 0.001 from the k-points and their smearing. In our tests on insulators semilocal functionals have missed by as much as this K, so which direction is easiest is in some doubt.", "In meV per magnetic atom, the energy along [1 −1 0] less that along c is made of −0.068 from spin–orbit coupling in second variation and −0.026 from the dipolar fields between the atoms (without a sample's shape). Half the change in each element's spin–orbit energy is Tl −0.016, Mn +0.014, Sb −0.002, I −0.060. That splits what two elements cause together equally between them, and would add up to the first part if second order were exact.", "Orbital moments are means over a site's atoms, projected on orthogonalised (Löwdin) atomic orbitals, in second variation, and positive where parallel to the atom's spin.", "The dipolar part is summed over the spin density of the run without spin–orbit coupling. It leaves out each atom's field on itself, taking an atom to be all the points that lie nearest to it.", "In its projected form, r²SCAN sees the spin density only along the direction that is being tested, so a tilt of the spins away from that direction has no exchange field.", "The finest k-mesh has 144 points, with a smearing of 0.05 eV. The directions are compared by their free energies at that smearing. The PAW data and the cutoff, of 528 eV, are the defaults of the DFT code.", "The remaining notes are on the crystal's structure and ground state.", "The spins lie 7.4 Å or more apart and hardly couple, so they would be paramagnetic at all but the lowest temperatures.", "The ground state's band edges weren't searched for again with spin–orbit coupling, so its gap with that may be too wide."]}, "run_times": {"this_property": ["r²SCAN single point (18 atoms, 18 k-points, spin-polarised): 28 s on 8 vCPUs (Intel Xeon).", "NumPy and SciPy, dipolar sum over the spin density: 17 s on 8 vCPUs (Intel Xeon).", "r²SCAN single point with force-theorem magnetic anisotropy, continued from the converged state, 2 runs (18 atoms, 18 k-points, spin-polarised): 98 s and 3.6 min (144-point k-mesh for the non-self-consistent bands) on 8 vCPUs (Intel Xeon).", "Together these used 48 vCPU-minutes."]}}